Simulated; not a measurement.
{"formula": "GaTaO4", "space_group": "P2/c", "property": "core-level shift in X-ray photoemission", "of": {"line": "Ga 2p", "reference": "gallium, in space group 64"}, "method": {"name": "r²SCAN without spin–orbit coupling, with a core electron taken out of one atom in a supercell of 48 atoms, and the valence electrons relaxed (ΔSCF). Our own script subtracts the reference crystal's result", "program": "VASP 6.6.1, with our DFT code and pydefect 0.10.1 for a charged supercell's images", "known_error": "In our tests on 16 lines of oxides with a gap, 11 shifts were 0.4 to 1.5 eV above the measured ones, by 1.1 on average, and the others, which were Ti's and those of the narrow-gap Bi₂O₂Se, were up to 0.8 below them."}, "notes": ["The hole leaves the supercell charged. The screening part includes a correction of +0.56 eV for its periodic images, with the electrons' permittivity of 4.5 to 4.9 that our DFT code gives in r²SCAN.", "Counted from the valence band's top, as the known error's measurements of such crystals are too, a shift tells as much of that top as of the atom's charge. Counted from the Fermi level, as most spectra are, the line would lie higher by up to that top's real distance from the conduction band. The top is r²SCAN's, whose error differs between kinds of state, so a small shift between two crystals with unlike tops may be the functional's.", "A positive shift is a higher binding energy than the reference's. The initial-state part is from the level's depth in the ground state, and the screening part is positive where the hole is screened less well than in the reference. Satellites, vibrations and surfaces are left out.", "The level's depth is from the crystal's own cell, and the screening part from two runs of the supercell with the same settings, with the hole and without. There the hole's atom is a species of its own, and the others may have softer PAW files.", "The reference was calculated at its measured structure.", "The remaining notes are on the crystal's structure and ground state.", "In a wide-gap oxide of Ti, V, Nb, Ta, Mo or W, the gap in r²SCAN is typically 0 to 15% below the measured edge of absorption, by our tests."], "structure": {"cell": {"a": 4.595, "b": 5.574, "c": 4.966, "beta": 90.53}, "sites": [["Ga", "2e", 0, 0.1617, 0.25], ["Ta", "2f", 0.5, 0.6797, 0.25], ["O", "4g", 0.229, 0.1139, 0.9206], ["O", "4g", 0.2718, 0.386, 0.4194]], "relaxed_in": "r²SCAN", "starting_structure": "a calculated one from the Materials Cloud three-dimensional crystals database, as copied in the data set Massive Atomic Diversity"}, "values": {"binding_energy_from_the_valence_band_top_eV": 1115.19, "binding_energy_shift_eV": -1.21, "initial_state_part_eV": -3.26, "screening_part_eV": 2.05, "counted_from": "the valence band's top", "reference_counted_from": "the Fermi level"}, "ground_state": {"method": "r²SCAN", "program": "our DFT code", "energy_above_hull_meV_per_atom": 0, "magnetic_order": "none"}, "run_times": {"this_property": ["Our DFT code, r²SCAN DFPT permittivity and Born charges with their ground state (12 atoms, 72 k-points, further k-points of its own for the field's response): 9 s on 16 vCPUs (AMD EPYC).", "pydefect, image-charge correction: 1 s on 4 vCPUs (AMD EPYC).", "Its runs, timed or not, include those on its reference."]}}